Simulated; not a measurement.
{"formula": "RbKHfO3", "space_group": "C2/c", "property": "orbital make-up of the electronic states", "method": {"name": "r²SCAN, with Löwdin's projections of the states", "program": "our DFT code", "known_error": "In our tests on 61 crystals, our DFT code and VASP agreed within 0.05 eV on a centre and 1 point on a share nine times in ten, but another choice of orbitals often changes a share by 10 to 60% of itself, and typically moves a centre by 0.1 eV, or by 0.3 for an early metal's d and 0.7 for a metal's p."}, "notes": ["Our DFT code projects the states on free atoms' orbitals, made orthogonal by Löwdin's method, and our own script averages over energy, so counts and shares are approximate.", "A shell's centre is the mean energy of the middle 80% of its filled states, over all its element's atoms, and its marks are the means around their 10% and 90% points. Its count includes its share of the bonds, so a formally empty shell has one too.", "What a shell has below the lowest energy that is counted, as in the 2s bands of N, O and F, is left out, so its count can be short.", "Energies are from the valence-band top, and states are counted down to −12 eV, or −17 for Rb 4p and K 3p. A shell may have gaps between its marks, so its centre is a mean and needn't be a level. Weight in a distant band can pull a mark far out, and the centre too.", "The shares of the highest filled and the lowest empty state are means over any states that are degenerate with them. Those within 0.3 eV can differ, since a flatter band nearby can outweigh that state.", "These states are calculated without spin–orbit coupling, which would split Hf 5d and Rb 4p.", "The remaining notes are on the crystal's structure and ground state.", "The gap in r²SCAN is typically 20 to 30% too narrow, by our tests."], "caution": "Some of these results are doubtful; see the notes after them.", "values": {"filled_shells": {"Rb 4p": {"electrons_per_atom": 6.0, "centre_eV": -9.97, "lower_mark_eV": -10.1, "upper_mark_eV": -9.8}, "K 3p": {"electrons_per_atom": 6.0, "centre_eV": -11.59, "lower_mark_eV": -11.8, "upper_mark_eV": -11.5}, "Hf 5d": {"electrons_per_atom": 1.9, "centre_eV": -2.14, "lower_mark_eV": -2.9, "upper_mark_eV": -1.0}, "O 2p": {"electrons_per_atom": 5.1, "centre_eV": -1.26, "lower_mark_eV": -2.7, "upper_mark_eV": -0.2}}, "shares_within_0.3_eV_of_the_valence_band_top_percent": {"O 2p": 95, "Hf 5d": 1, "the rest": 4}, "shares_within_0.3_eV_of_the_conduction_band_bottom_percent": {"O 2p": 2, "Hf 5d": 1, "the rest": 97}, "shares_of_the_highest_filled_state_percent": {"O 2p": 97, "the rest": 3}, "shares_of_the_lowest_empty_state_percent": {"Hf 5d": 1, "the rest": 99}}, "structure": {"cell": {"a": 6.372, "b": 12.471, "c": 5.828, "beta": 97.12}, "sites": [["Rb", "4e", 0, 0.2557, 0.25], ["K", "4e", 0, 0.5858, 0.25], ["Hf", "4e", 0, 0.9485, 0.25], ["O", "4e", 0, 0.7944, 0.25], ["O", "8f", 0.2026, 0.023, 0.498]], "relaxed_in": "r²SCAN", "starting_structure": "a calculated one, made by putting other elements into a structure from the Materials Project or the Crystallography Open Database and relaxing it with the learned potential PET-OMat"}, "ground_state": {"method": "r²SCAN", "program": "our DFT code", "energy_above_hull_meV_per_atom": 7, "magnetic_order": "none"}, "notes_on_the_results": {"notes": ["The highest energy at which Rb 4p holds most of the states is −9.74 eV, and the next band begins 0.45 eV above that. The highest energy at which K 3p holds most of the states is −11.44 eV, and the next band begins 1.30 eV above that.", "The rest of the states lies in shells that aren't named, such as most elements' outer s, or in no orbital, as between the atoms. At the conduction-band bottom it is so large that the named shells are a poor description. Most metals' empty p shells aren't projected on, so their neighbours' counts and shares take in part of that weight."]}, "run_times": {"this_property": ["Our DFT code, r²SCAN single point with density of states (12 atoms, 5×5×5 k-mesh, 10×10×10 k-mesh for the density of states): 55 s on 16 vCPUs (Intel Xeon)."]}}